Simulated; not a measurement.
{"formula": "Sr4Zr4O11", "space_group": "P1", "property": "magnetic ground state among collinear orders", "method": {"name": "r²SCAN", "program": "dft", "known_error": "On insulators without a U in our tests, it told rightly whether a magnet has a net moment or is an antiferromagnet in 124 of 135, missed measured ordered moments by 0.4 μB on average, and gave an order to 9 of 22 that really have none. Its competing phases and elements may have used one too. Put on one zero, their energies agreed within 0.13 meV per atom in nine of ten, but about one magnetic run in fifty ended in another state."}, "structure": {"cell": {"a": 5.814, "b": 5.828, "c": 8.22, "alpha": 89.85, "beta": 89.99, "gamma": 90.02}, "sites": [["Sr", "1a", 0, 0, 0], ["Sr", "1a", 0.0069, 0.0442, 0.499], ["Sr", "1a", 0.5013, 0.5521, 0.4999], ["Sr", "1a", 0.5124, 0.4985, 0.0065], ["Zr", "1a", 0.0032, 0.5232, 0.7533], ["Zr", "1a", 0.0079, 0.5227, 0.2521], ["Zr", "1a", 0.5043, 0.0225, 0.7543], ["Zr", "1a", 0.5052, 0.0242, 0.253], ["O", "1a", 0.0782, 0.5422, 0.0039], ["O", "1a", 0.2235, 0.8064, 0.2934], ["O", "1a", 0.2296, 0.7948, 0.7117], ["O", "1a", 0.2938, 0.31, 0.289], ["O", "1a", 0.4327, 0.0345, 0.0045], ["O", "1a", 0.5735, 0.014, 0.5061], ["O", "1a", 0.7272, 0.7453, 0.7972], ["O", "1a", 0.7224, 0.7385, 0.2227], ["O", "1a", 0.7749, 0.2488, 0.7937], ["O", "1a", 0.7926, 0.2374, 0.2154], ["O", "1a", 0.9391, 0.5, 0.5057]], "relaxed_in": "r²SCAN", "starting_structure": "a calculated one from the Open Quantum Materials Database"}, "values": {"magnetic_order": "none", "kind_of_order_is_decided_in_this_method": true, "net_moment_μB_per_formula_unit": 0.0}, "ground_state": {"method": "r²SCAN", "program": "dft", "energy_above_hull_meV_per_atom": 58}, "notes_on_the_results": {"notes": ["No moments survive from a start with parallel spins.", "At its size, the gap in r²SCAN is typically 20 to 40% too narrow, by our tests, and can be under half the real one."]}}